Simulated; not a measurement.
{"formula": "K2CeAs2O6", "space_group": "P-3m1", "property": "refractive index and optical absorption", "method": {"name": "r²SCAN by independent particles, moved to HSE06's gap, without excitons, local fields, phonons or spin–orbit coupling", "program": "dft", "known_error": "In our tests on 54 crystals with direct gaps over 1.2 eV, it missed the refractive index measured below the gap by 3% on average, while Abbe numbers were about a quarter too high, and absorption near the edge was often only half the measured."}, "notes": ["Local fields, which are strong in a molecule or a molecular ion, would lower the index most along its bonds, and can halve the birefringence. r²SCAN misplaces the f levels of Ce, so the transitions from or to them are unreliable.", "The onsets share the error of HSE06's gap. In our three tests on gaps that end in an empty f level, HSE06 without spin–orbit coupling lay 0 to 1.1 eV above the measured optical gap.", "The remaining notes are on the crystal's structure and ground state.", "The gap in r²SCAN is typically 20 to 30% too narrow, by our tests."], "caution": "Some of these results are doubtful; see the notes after them.", "values": {"refractive_index_at_long_wavelengths": 1.86, "electronic_permittivity": 3.45, "refractive_index_at_589_nm": 1.94, "refractive_index_at_589_nm_by_polarisation": {"across c": 2.0, "along c": 1.82}, "birefringence_at_long_wavelengths": 0.149, "birefringence_at_589_nm": 0.186, "abbe_number": 11, "onset_of_direct_absorption_at_1_per_μm_eV": 3.24, "onset_above_band_gap_eV": 0.21, "onset_of_direct_absorption_at_10_per_μm_eV": 3.4, "direct_absorption_at_589_nm_per_μm": 0, "efficiency_of_an_ideal_solar_cell_0.5_μm_thick_by_direct_absorption_percent": 2.5}, "structure": {"cell": {"a": 5.938, "c": 6.94}, "sites": [["K", "2d", "1/3", "2/3", 0.184], ["Ce", "1a", 0, 0, 0], ["As", "2d", "1/3", "2/3", 0.7027], ["O", "6i", 0.1826, 0.8174, 0.8238]], "relaxed_in": "r²SCAN", "starting_structure": "a calculated one from the Alexandria database"}, "ground_state": {"method": "r²SCAN", "program": "dft", "energy_above_hull_meV_per_atom": 34, "magnetic_order": "none"}, "notes_on_the_results": {"notes": ["Every transition is moved up by 1.31 eV, which makes the least direct gap 3.04 eV, as in HSE06. That is also its band gap, to within 0.02 eV.", "The transition across r²SCAN's least direct gap, at L, is forbidden or nearly so: its Kane energy 2|p|²/m is under 0.01 eV. No transition at that point up to 3.0 eV higher has a mean Kane energy of 1 eV.", "The polarisations' onsets lie close together: their spread, from where one reaches 1 per μm to where all do, is 0.02 eV.", "Up to 10 eV, the mean ε₂, smoothed by 0.1 eV, has 5 peaks, of which the lowest in energy and the most prominent are 3.6 at 3.8 eV, 2.2 at 5.2 eV, 2.4 at 7.2 eV and 3.8 at 9.2 eV.", "Sunlight (AM1.5G) offers 1.7 mA/cm² above the band gap of 3.03 eV, of which a film 500 nm thick on a mirror, with no reflection at its front, absorbs 1.0. With only the radiative loss of a perfect absorber with that gap, a film's efficiency would be 2.5%.", "Spin–orbit coupling, which is left out, narrows the band gap by 0.08 eV, and may move the onsets by as much.", "The remaining notes are on the crystal's structure and ground state.", "The crystal's relaxation began in space group C2/m with 11 atoms in the primitive cell, and ended within 0.03 Å of the higher symmetry of space group P-3m1."]}, "run_times": {"this_property": ["HSE06 single point with band energies (11 atoms, 48 k-points, bands at 4 k-points): 95 s on 16 vCPUs (Intel Xeon).", "r²SCAN single point with independent-particle optics (11 atoms, 72 k-points, 36-point k-mesh for the optics, 102 bands, k·p interpolation between the k-points): 53 s on 4 vCPUs (Intel Xeon).", "r²SCAN single point with independent-particle optics (11 atoms, 72 k-points, 1 k-point for the optics, 30 empty bands): 29 s on 4 vCPUs (Intel Xeon).", "Together these used 31 vCPU-minutes."]}}